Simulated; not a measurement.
{"subject": "A step of wet etching: the Si–Ge bond of Si(OH)F₂–GeH₃, attacked in water by HF₂⁻, with 3 further water molecules", "context": "The cluster is a free molecule that stands for one site of SiGe, with no lattice to hold it. The etchant is met in buffered and dilute HF. Clusters and etchants are crossed systematically, so this needn't be a workable etch, and one step's rate isn't a film's etch rate.", "cluster_smiles": "O[Si:1](F)(F)[GeH3:2]", "etchant_smiles": "[F-:3].F", "numbered_atoms": "1 is the centre, 2 leaves it, and 3 or an atom like it attacks. Protons on N, O, S and halogens are free to move, so the names are of the starting forms.", "total_charge": -1, "method": {"search": "A learned potential (OrbMol-v2), with a correction for the solvent that we fitted to DFT, searched at random for the complexes, intermediates and saddles, with protons passing directly or by way of the other molecules. It kept only paths on which the named etchant breaks the named bond, though a water may bind the centre too, and which leave the cluster's other bonds whole. So an attack by another of the molecules, on another bond or on a capping group may be faster. Most of that search ran on a quicker network that we taught to copy the potential, which then refined the lowest. All structures are closed shells, so no path by way of radicals, or of the solid's own electrons and holes, was searched.", "structures_and_vibrations": "B3LYP-D4 in PySCF, in a C-PCM continuum of water with SMD's radii (but at least 2 Å for metals), then converged the lowest candidates, followed each saddle downhill to both its ends by relaxations in short steps, and gave the vibrations, by differences of its forces. Its basis is def2-SVP on H to F, and def2-TZVP on heavier atoms without the main groups' f functions, with diffuse functions on N, chalcogens and halogens. Every structure, vibration and energy here is from DFT or beyond. ", "energies": "Final energies are single points by PySCF, in the def2-TZVPD basis with density fitting, in SMD's continuum of water at 25 °C, with SMD18's radii for Br and I and at least 2 Å for each metal. Elements past Kr have def2's scalar-relativistic core potentials, and there is no other relativity, no spin–orbit coupling and no counterpoise correction. The second continuum is C-PCM, with 1.2 times the van der Waals radii (1.32 Å for H, and at least 2.4 Å for metals) and no surface tensions. The values in a vacuum are on the same structures. There most ions with two or more negative charges don't bind their last electrons, which only the basis holds in. CCSD(T) is a composite estimate of its basis limit in a vacuum, with ωB97M-V's solvation energy added: Hartree–Fock in quadruple zeta, MP2's correlation extrapolated from triple and quadruple zeta (both by PySCF), and Psi4's DLPNO-CCSD(T) less its local MP2 in triple zeta, with its normal cut-offs, but for a tight one on pairs and looser ones on triples. The bases are jun-cc-pV(n+d)Z for H, B to F and Al to Cl, cc-pwCVnZ for the d block, and aug-cc-pwCVnZ less its highest diffuse shell for the heavier p block, with core potentials from Cu on. The d block's outer cores and the heavier p block's d shells are correlated, and other cores are frozen. On 14 small reactions of ours, the local approximation was 0.014 eV (0.6% of their mean size) from canonical CCSD(T) on average, and at most 0.04 eV (3%), and bound every complex a little too weakly.", "charges_and_bond_orders": "Charges, Wiberg's bond orders (both in intrinsic atomic orbitals) and frontier levels are ωB97M-V's in SMD. Atoms are numbered by their lines in that point's own structure, and angles are in degrees.", "free_energies": "A free energy adds to each method's energy the zero-point and thermal terms of a rigid rotor and harmonic oscillator, with Grimme's free-rotor entropy for soft modes, at 1 mol/L. Each state is the lowest arrangement that was found for it, with no symmetry number or entropy of conformers, so values are for one bond. Changes of conformer and of hydrogen bonds, the moves of protons away from an intermediate's centre or within the reactants' and products' complexes, and a metal's uptake of water are all taken to be fast.", "barriers_and_rates": "The barrier is the largest rise in free energy along the path, from the separate reactants, their complex, or any intermediate that is reached before that rise's top. B3LYP-D4, with estimated thermal terms, judges which minima off the path are so reached. But where such a minimum seemed deep enough to raise the barrier, and its way in lay within about 30 kJ/mol of that top, ωB97M-V at 25 °C settles it for all methods. Every method's barrier is along the path that is lowest by ωB97M-V, which needn't be its own lowest. Rates are Eyring's, with no tunnelling or recrossing. The continuum is that of pure water at 25 °C at every temperature, which is a rough stand-in for a hot or concentrated bath, and its own entropy is counted in the energy. Bringing molecules together costs a gas's entropy here, so a barrier from the separate reactants probably grows too fast with temperature, by roughly 15 kJ/mol in 100 K, and these rates give no reliable activation energy."}, "known_errors": "These calculations missed their check against measurements, in every method. On 31 measured rates of molecules in water, ωB97M-V's barriers are 13 kJ/mol (17%) off on average, which is over a hundredfold in rate. It orders 49 of 53 clearly different pairs of molecules' rates rightly, but its differences are about as far off as the measured ones are large. Against 19 etch rates of Si, Ge and their compounds, each taken as one site's barrier, it's 27 kJ/mol (30%) off, and orders only 16 of 21 clear pairs rightly, so it doesn't predict selectivities. Its 22 activation energies are 30 kJ/mol (51%) too low on average. No molecule tested an oxidation, fluoride's attack on Si, or any bond of Si or Ge but Si–O, and nothing tested HfO₂, ZrO₂, a low-k film or any III–V compound but AlN. For bonds of Ge, ωB97M-V rightly makes SiGe slower than Si in TMAH, but with a barrier 40 kJ/mol (46%) too high. That of Ge in H₂O₂ is 57 (83%) too high, which wrongly makes it slower than Si there, though it really etches far faster. In our own tests, three new searches in place of the one, with an earlier and less thorough way of following them up, moved 102 barriers by 4 kJ/mol (6%) on average, 13 of them by over 10, and by at most 26. Converging and vibrating the structures again in a triple-zeta basis on every atom moved 21 smaller cases' barriers by 1.2 kJ/mol (1.4%) on average, and by at most 4. The forces leave out the grid's response. Adding it, on a finer grid, moved 34 structures' free energies by 0.3 kJ/mol on average (0.4% of a typical barrier), and by at most 3.", "separate_reactants": {"about": "The zero of every level is the cluster alone at 1 mol/L, and the etchant together with its waters at 1 mol/L, each in the continuum. The etchant's waters are arranged as in a further search, for forms with fewer hydrogen bonds, whose softer vibrations lower the free energy. ", "cluster": {"centre": "Si2", "centre's_charge": 1.66, "centre's_neighbours": [{"atoms": "Si2–Ge5", "group": "GeH₃, which leaves", "length_ang": 2.372, "bond_order": 0.93, "charge": 0.19}, {"atoms": "Si2–O1", "group": "OH", "length_ang": 1.623, "bond_order": 0.81, "charge": -0.9, "hydrogen_bonds_accepted": 0, "angle_from_the_leaving_atom": 111}, {"atoms": "Si2–F3", "group": "F", "length_ang": 1.617, "bond_order": 0.62, "charge": -0.59, "hydrogen_bonds_accepted": 0, "angle_from_the_leaving_atom": 112}, {"atoms": "Si2–F4", "group": "F", "length_ang": 1.617, "bond_order": 0.62, "charge": -0.59, "hydrogen_bonds_accepted": 0, "angle_from_the_leaving_atom": 112}], "highest_filled_eV": -10.792, "lowest_empty_eV": 0.798}, "etchant_with_its_waters": {"molecules": "HF₂⁻ + 3 H₂O", "highest_filled_eV": -11.33, "imaginary_modes_counted_as_real_per_cm": ["52i"]}}, "mechanism": "associative: the centre takes a new group, and the bond breaks afterwards", "lowest_path_found": [{"point": "saddle 1", "what": "Between the two ends of its descents, Si2–F6 forms.", "unstable_mode_per_cm": "139i", "that_mode_mostly_changes": ["Si2–F6"], "free_energy_at_25_C_kJ_per_mol": {"ωB97M-V": 25.3, "PBE0-D3(BJ)": 28.2, "r²SCAN-D4": 17.9, "LC-ωPBE-D3(BJ)": 34.7, "ωB97M-V in C-PCM": 18.9}, "energy_without_thermal_terms_by_ωB97M-V_kJ_per_mol": -50.0, "centre": "Si2", "centre's_charge": 1.64, "centre's_neighbours": [{"atoms": "Si2–Ge5", "group": "GeH₃, which leaves", "length_ang": 2.375, "bond_order": 0.9, "charge": 0.16}, {"atoms": "Si2–O1", "group": "OH", "length_ang": 1.624, "bond_order": 0.81, "charge": -0.93, "hydrogen_bonds_accepted": 0, "angle_from_the_leaving_atom": 123}, {"atoms": "Si2–F3", "group": "F", "length_ang": 1.655, "bond_order": 0.55, "charge": -0.62, "hydrogen_bonds_accepted": 0, "angle_from_the_leaving_atom": 101}, {"atoms": "Si2–F4", "group": "F", "length_ang": 1.628, "bond_order": 0.6, "charge": -0.59, "hydrogen_bonds_accepted": 0, "angle_from_the_leaving_atom": 117}, {"atoms": "Si2–F6", "group": "F", "length_ang": 2.262, "bond_order": 0.18, "charge": -0.6, "hydrogen_bonds_accepted": 2, "angle_from_the_leaving_atom": 78}]}, {"point": "intermediate 1", "what": "an adduct", "molecules": "GeSiH₄OF₃⁻ + HF + 3 H₂O", "free_energy_at_25_C_kJ_per_mol": {"ωB97M-V": 6.9, "PBE0-D3(BJ)": 8.3, "r²SCAN-D4": -2.4, "LC-ωPBE-D3(BJ)": 13.6, "ωB97M-V in C-PCM": 0.1}, "energy_without_thermal_terms_by_ωB97M-V_kJ_per_mol": -75.5, "centre": "Si2", "centre's_charge": 1.68, "centre's_neighbours": [{"atoms": "Si2–Ge5", "group": "GeH₃, which leaves", "length_ang": 2.395, "bond_order": 0.86, "charge": 0.09}, {"atoms": "Si2–O1", "group": "OH", "length_ang": 1.676, "bond_order": 0.7, "charge": -0.89, "hydrogen_bonds_accepted": 1, "angle_from_the_leaving_atom": 124}, {"atoms": "Si2–F3", "group": "F", "length_ang": 1.714, "bond_order": 0.48, "charge": -0.66, "hydrogen_bonds_accepted": 0, "angle_from_the_leaving_atom": 89}, {"atoms": "Si2–F4", "group": "F", "length_ang": 1.649, "bond_order": 0.59, "charge": -0.61, "hydrogen_bonds_accepted": 0, "angle_from_the_leaving_atom": 121}, {"atoms": "Si2–F6", "group": "F", "length_ang": 1.755, "bond_order": 0.45, "charge": -0.64, "hydrogen_bonds_accepted": 1, "angle_from_the_leaving_atom": 91}]}, {"point": "saddle 2", "what": "Between the two ends of its descents, Si2–F6 forms, H11 moves from O8 to O10, H15 moves from F6 to O9, H18 moves from O9 to O8 and H21 moves from O10 to O1.", "unstable_mode_per_cm": "201i", "that_mode_mostly_changes": ["O9–H15", "Si2–F6", "F6–H15"], "free_energy_at_25_C_kJ_per_mol": {"ωB97M-V": 42.6, "PBE0-D3(BJ)": 48.3, "r²SCAN-D4": 32.3, "LC-ωPBE-D3(BJ)": 53.3, "ωB97M-V in C-PCM": 38.4}, "energy_without_thermal_terms_by_ωB97M-V_kJ_per_mol": -33.8, "centre": "Si2", "centre's_charge": 1.71, "centre's_neighbours": [{"atoms": "Si2–Ge5", "group": "GeH₃, which leaves", "length_ang": 2.44, "bond_order": 0.79, "charge": 0.04}, {"atoms": "Si2–O1", "group": "OH", "length_ang": 1.737, "bond_order": 0.6, "charge": -0.9, "hydrogen_bonds_accepted": 1, "angle_from_the_leaving_atom": 91}, {"atoms": "Si2–F3", "group": "F", "length_ang": 1.704, "bond_order": 0.5, "charge": -0.64, "hydrogen_bonds_accepted": 0, "angle_from_the_leaving_atom": 89}, {"atoms": "Si2–F4", "group": "F", "length_ang": 1.693, "bond_order": 0.53, "charge": -0.64, "hydrogen_bonds_accepted": 0, "angle_from_the_leaving_atom": 169}, {"atoms": "Si2–F6", "group": "FH", "length_ang": 2.189, "bond_order": 0.2, "charge": -0.56, "hydrogen_bonds_accepted": 0, "angle_from_the_leaving_atom": 87}, {"atoms": "Si2–F7", "group": "F", "length_ang": 1.682, "bond_order": 0.52, "charge": -0.64, "hydrogen_bonds_accepted": 0, "angle_from_the_leaving_atom": 96}], "other_changing_bonds": [{"atoms": "F6–H15", "length_ang": 1.123, "bond_order": 0.42}, {"atoms": "O9–H15", "length_ang": 1.229, "bond_order": 0.4}]}, {"point": "intermediate 2", "what": "an adduct", "molecules": "GeSiH₅OF₄⁻ + 3 H₂O", "free_energy_at_25_C_kJ_per_mol": {"ωB97M-V": -8.7, "PBE0-D3(BJ)": 2.7, "r²SCAN-D4": -13.7, "LC-ωPBE-D3(BJ)": 5.1, "ωB97M-V in C-PCM": -13.6}, "energy_without_thermal_terms_by_ωB97M-V_kJ_per_mol": -92.0, "centre": "Si2", "centre's_charge": 1.73, "centre's_neighbours": [{"atoms": "Si2–Ge5", "group": "GeH₃, which leaves", "length_ang": 2.452, "bond_order": 0.77, "charge": 0.01}, {"atoms": "Si2–O1", "group": "OH₂", "length_ang": 1.951, "bond_order": 0.37, "charge": -0.72, "hydrogen_bonds_accepted": 0, "angle_from_the_leaving_atom": 91}, {"atoms": "Si2–F3", "group": "F", "length_ang": 1.696, "bond_order": 0.51, "charge": -0.64, "hydrogen_bonds_accepted": 0, "angle_from_the_leaving_atom": 92}, {"atoms": "Si2–F4", "group": "F", "length_ang": 1.725, "bond_order": 0.47, "charge": -0.62, "hydrogen_bonds_accepted": 1, "angle_from_the_leaving_atom": 92}, {"atoms": "Si2–F6", "group": "F", "length_ang": 1.727, "bond_order": 0.47, "charge": -0.63, "hydrogen_bonds_accepted": 1, "angle_from_the_leaving_atom": 89}, {"atoms": "Si2–F7", "group": "F", "length_ang": 1.689, "bond_order": 0.52, "charge": -0.64, "hydrogen_bonds_accepted": 0, "angle_from_the_leaving_atom": 177}]}, {"point": "saddle 3", "what": "Between the two ends of its descents, Si2–Ge5 breaks.", "unstable_mode_per_cm": "46i", "that_mode_mostly_changes": ["Si2–Ge5"], "free_energy_at_25_C_kJ_per_mol": {"ωB97M-V": 34.2, "PBE0-D3(BJ)": 44.3, "r²SCAN-D4": 23.7, "LC-ωPBE-D3(BJ)": 67.7, "ωB97M-V in C-PCM": 32.9}, "energy_without_thermal_terms_by_ωB97M-V_kJ_per_mol": -47.1, "centre": "Si2", "centre's_charge": 2.05, "centre's_neighbours": [{"atoms": "Si2–Ge5", "group": "GeH₃, which leaves", "length_ang": 3.714, "bond_order": 0.08, "charge": -0.39}, {"atoms": "Si2–O1", "group": "OH₂", "length_ang": 1.748, "bond_order": 0.54, "charge": -0.72, "hydrogen_bonds_accepted": 0, "angle_from_the_leaving_atom": 72}, {"atoms": "Si2–F3", "group": "F", "length_ang": 1.645, "bond_order": 0.59, "charge": -0.6, "hydrogen_bonds_accepted": 0, "angle_from_the_leaving_atom": 79}, {"atoms": "Si2–F4", "group": "F", "length_ang": 1.623, "bond_order": 0.6, "charge": -0.6, "hydrogen_bonds_accepted": 0, "angle_from_the_leaving_atom": 174}, {"atoms": "Si2–F6", "group": "F", "length_ang": 1.66, "bond_order": 0.55, "charge": -0.63, "hydrogen_bonds_accepted": 0, "angle_from_the_leaving_atom": 87}, {"atoms": "Si2–F7", "group": "F", "length_ang": 1.66, "bond_order": 0.55, "charge": -0.63, "hydrogen_bonds_accepted": 0, "angle_from_the_leaving_atom": 78}]}, {"point": "intermediate 3", "what": "an intermediate with the bond broken and a new group on the centre", "molecules": "SiH₂OF₄ + GeH₃⁻ + 3 H₂O", "free_energy_at_25_C_kJ_per_mol": {"ωB97M-V": 18.3, "PBE0-D3(BJ)": 20.5, "r²SCAN-D4": 1.1, "LC-ωPBE-D3(BJ)": 45.5, "ωB97M-V in C-PCM": 11.7}, "energy_without_thermal_terms_by_ωB97M-V_kJ_per_mol": -53.3, "centre": "Si2", "centre's_charge": 2.08, "centre's_neighbours": [{"atoms": "Si2–Ge5", "group": "GeH₃, which leaves", "length_ang": 5.973, "bond_order": 0, "charge": -0.37}, {"atoms": "Si2–O1", "group": "OH₂", "length_ang": 1.694, "bond_order": 0.61, "charge": -0.76, "hydrogen_bonds_accepted": 0, "angle_from_the_leaving_atom": 14}, {"atoms": "Si2–F3", "group": "F", "length_ang": 1.671, "bond_order": 0.54, "charge": -0.64, "hydrogen_bonds_accepted": 0, "angle_from_the_leaving_atom": 86}, {"atoms": "Si2–F4", "group": "F", "length_ang": 1.627, "bond_order": 0.61, "charge": -0.6, "hydrogen_bonds_accepted": 0, "angle_from_the_leaving_atom": 108}, {"atoms": "Si2–F6", "group": "F", "length_ang": 1.627, "bond_order": 0.61, "charge": -0.6, "hydrogen_bonds_accepted": 0, "angle_from_the_leaving_atom": 134}, {"atoms": "Si2–F7", "group": "F", "length_ang": 1.689, "bond_order": 0.52, "charge": -0.62, "hydrogen_bonds_accepted": 1, "angle_from_the_leaving_atom": 92}]}, {"point": "saddle 4", "what": "Between the two ends of its descents, H18 moves from O1 to O9.", "unstable_mode_per_cm": "288i", "that_mode_mostly_changes": ["O9–H18", "O1–H18"], "free_energy_at_25_C_kJ_per_mol": {"ωB97M-V": 14.4, "PBE0-D3(BJ)": 16.1, "r²SCAN-D4": -3.6, "LC-ωPBE-D3(BJ)": 41.4, "ωB97M-V in C-PCM": 8.3}, "energy_without_thermal_terms_by_ωB97M-V_kJ_per_mol": -51.8, "note": "By ωB97M-V, with the thermal terms, it lies under a neighbouring minimum, and so is no barrier from that side.", "centre": "Si2", "centre's_charge": 2.08, "centre's_neighbours": [{"atoms": "Si2–Ge5", "group": "GeH₃, which leaves", "length_ang": 5.945, "bond_order": 0, "charge": -0.37}, {"atoms": "Si2–O1", "group": "OH₂", "length_ang": 1.689, "bond_order": 0.62, "charge": -0.78, "hydrogen_bonds_accepted": 0, "angle_from_the_leaving_atom": 16}, {"atoms": "Si2–F3", "group": "F", "length_ang": 1.629, "bond_order": 0.61, "charge": -0.6, "hydrogen_bonds_accepted": 0, "angle_from_the_leaving_atom": 105}, {"atoms": "Si2–F4", "group": "F", "length_ang": 1.692, "bond_order": 0.51, "charge": -0.62, "hydrogen_bonds_accepted": 1, "angle_from_the_leaving_atom": 93}, {"atoms": "Si2–F6", "group": "F", "length_ang": 1.674, "bond_order": 0.54, "charge": -0.64, "hydrogen_bonds_accepted": 0, "angle_from_the_leaving_atom": 86}, {"atoms": "Si2–F7", "group": "F", "length_ang": 1.629, "bond_order": 0.61, "charge": -0.6, "hydrogen_bonds_accepted": 0, "angle_from_the_leaving_atom": 137}], "other_changing_bonds": [{"atoms": "O1–H18", "length_ang": 1.138, "bond_order": 0.48}, {"atoms": "O9–H18", "length_ang": 1.29, "bond_order": 0.35}], "other_imaginary_modes_counted_as_real_per_cm": ["15i"]}, {"point": "intermediate 4", "what": "an intermediate with the bond broken and a new group on the centre", "molecules": "SiHOF₄⁻ + GeH₃⁻ + H₃O⁺ + 2 H₂O", "free_energy_at_25_C_kJ_per_mol": {"ωB97M-V": 10.0, "PBE0-D3(BJ)": 13.1, "r²SCAN-D4": -6.1, "LC-ωPBE-D3(BJ)": 35.9, "ωB97M-V in C-PCM": 5.1}, "energy_without_thermal_terms_by_ωB97M-V_kJ_per_mol": -63.0, "centre": "Si2", "centre's_charge": 2.05, "centre's_neighbours": [{"atoms": "Si2–Ge5", "group": "GeH₃, which leaves", "length_ang": 5.527, "bond_order": 0, "charge": -0.31}, {"atoms": "Si2–O1", "group": "OH", "length_ang": 1.66, "bond_order": 0.7, "charge": -0.88, "hydrogen_bonds_accepted": 1, "angle_from_the_leaving_atom": 37}, {"atoms": "Si2–F3", "group": "F", "length_ang": 1.709, "bond_order": 0.49, "charge": -0.62, "hydrogen_bonds_accepted": 1, "angle_from_the_leaving_atom": 91}, {"atoms": "Si2–F4", "group": "F", "length_ang": 1.688, "bond_order": 0.53, "charge": -0.65, "hydrogen_bonds_accepted": 0, "angle_from_the_leaving_atom": 91}, {"atoms": "Si2–F6", "group": "F", "length_ang": 1.635, "bond_order": 0.6, "charge": -0.6, "hydrogen_bonds_accepted": 0, "angle_from_the_leaving_atom": 158}, {"atoms": "Si2–F7", "group": "F", "length_ang": 1.636, "bond_order": 0.59, "charge": -0.61, "hydrogen_bonds_accepted": 0, "angle_from_the_leaving_atom": 84}], "imaginary_modes_counted_as_real_per_cm": ["1i"]}, {"point": "saddle 5", "what": "Between the two ends of its descents, H20 moves from O10 to Ge5.", "unstable_mode_per_cm": "539i", "that_mode_mostly_changes": ["Ge5–H20", "O10–H20"], "free_energy_at_25_C_kJ_per_mol": {"ωB97M-V": 8.4, "PBE0-D3(BJ)": 11.1, "r²SCAN-D4": -9.9, "LC-ωPBE-D3(BJ)": 32.0, "ωB97M-V in C-PCM": 2.1}, "energy_without_thermal_terms_by_ωB97M-V_kJ_per_mol": -60.8, "note": "By ωB97M-V, with the thermal terms, it lies under a neighbouring minimum, and so is no barrier from that side.", "centre": "Si2", "centre's_charge": 2.05, "centre's_neighbours": [{"atoms": "Si2–Ge5", "group": "GeH₃, which leaves", "length_ang": 5.207, "bond_order": 0, "charge": -0.21}, {"atoms": "Si2–O1", "group": "OH", "length_ang": 1.658, "bond_order": 0.7, "charge": -0.89, "hydrogen_bonds_accepted": 1, "angle_from_the_leaving_atom": 46}, {"atoms": "Si2–F3", "group": "F", "length_ang": 1.711, "bond_order": 0.49, "charge": -0.62, "hydrogen_bonds_accepted": 1, "angle_from_the_leaving_atom": 95}, {"atoms": "Si2–F4", "group": "F", "length_ang": 1.689, "bond_order": 0.53, "charge": -0.65, "hydrogen_bonds_accepted": 0, "angle_from_the_leaving_atom": 87}, {"atoms": "Si2–F6", "group": "F", "length_ang": 1.635, "bond_order": 0.6, "charge": -0.6, "hydrogen_bonds_accepted": 0, "angle_from_the_leaving_atom": 167}, {"atoms": "Si2–F7", "group": "F", "length_ang": 1.637, "bond_order": 0.59, "charge": -0.61, "hydrogen_bonds_accepted": 0, "angle_from_the_leaving_atom": 76}], "other_changing_bonds": [{"atoms": "Ge5–H20", "length_ang": 1.966, "bond_order": 0.42}, {"atoms": "O10–H20", "length_ang": 1.145, "bond_order": 0.49}]}, {"point": "the products' complex", "molecules": "SiHOF₄⁻ + GeH₄ + 3 H₂O", "free_energy_at_25_C_kJ_per_mol": {"ωB97M-V": -112.5, "PBE0-D3(BJ)": -93.6, "r²SCAN-D4": -114.3, "LC-ωPBE-D3(BJ)": -97.8, "ωB97M-V in C-PCM": -115.6}, "energy_without_thermal_terms_by_ωB97M-V_kJ_per_mol": -185.5, "centre": "Si2", "centre's_charge": 2.04, "centre's_neighbours": [{"atoms": "Si2–Ge5", "group": "GeH₄, which leaves", "length_ang": 4.383, "bond_order": 0, "charge": 0.38}, {"atoms": "Si2–O1", "group": "OH", "length_ang": 1.655, "bond_order": 0.71, "charge": -0.9, "hydrogen_bonds_accepted": 1}, {"atoms": "Si2–F3", "group": "F", "length_ang": 1.642, "bond_order": 0.59, "charge": -0.61, "hydrogen_bonds_accepted": 0}, {"atoms": "Si2–F4", "group": "F", "length_ang": 1.693, "bond_order": 0.52, "charge": -0.65, "hydrogen_bonds_accepted": 0}, {"atoms": "Si2–F6", "group": "F", "length_ang": 1.7, "bond_order": 0.51, "charge": -0.66, "hydrogen_bonds_accepted": 0}, {"atoms": "Si2–F7", "group": "F", "length_ang": 1.642, "bond_order": 0.58, "charge": -0.61, "hydrogen_bonds_accepted": 0}]}], "barrier": {"at_25_C_kJ_per_mol": {"ωB97M-V": 42.8, "PBE0-D3(BJ)": 48.3, "r²SCAN-D4": 37.3, "LC-ωPBE-D3(BJ)": 67.7, "ωB97M-V in C-PCM": 46.6}, "range_over_the_methods_kJ_per_mol": 30.4, "that_range_as_percent_of_ωB97M-V's_barrier": 71, "by_ωB97M-V_it_runs": "from intermediate 2 to saddle 3", "its_parts_by_ωB97M-V_kJ_per_mol": {"energy_in_a_vacuum": 52.0, "the_continuum": -7.1, "zero_point_energy": -4.6, "thermal_enthalpy": -3.6, "minus_T_times_entropy": 6.1}, "the_same_rise_by_the_structures'_B3LYP-D4_kJ_per_mol": 49.0}, "rates": [{"celsius": 25, "barrier_by_ωB97M-V_kJ_per_mol": 42.8, "log10_of_the_rate_per_second_with_1_mol_per_L_of_etchant": {"ωB97M-V": 5.3, "PBE0-D3(BJ)": 4.3, "r²SCAN-D4": 6.3, "LC-ωPBE-D3(BJ)": 0.9, "ωB97M-V in C-PCM": 4.6}}, {"celsius": 80, "barrier_by_ωB97M-V_kJ_per_mol": 55.6, "log10_of_the_rate_per_second_with_1_mol_per_L_of_etchant": {"ωB97M-V": 4.6, "PBE0-D3(BJ)": 3.8, "r²SCAN-D4": 6.2, "LC-ωPBE-D3(BJ)": 0.9, "ωB97M-V in C-PCM": 5.3}}], "no_reactants'_complex": "By ωB97M-V at 25 °C, the lowest that was found lies above both the separate reactants and a saddle or held point that leads on from it, so it's left out, and the path starts from the separate reactants.", "another_path": {"mechanism": "associative: the centre takes a new group, and the bond breaks afterwards", "points": ["saddle 1", "intermediate 1", "saddle 2", "intermediate 2", {"point": "saddle 6", "what": "Between the two ends of its descents, Si2–Ge5 breaks and H18 moves from O1 to O10.", "unstable_mode_per_cm": "73i", "that_mode_mostly_changes": ["Si2–Ge5"], "free_energy_at_25_C_kJ_per_mol": {"ωB97M-V": 41.8, "PBE0-D3(BJ)": 50.3, "r²SCAN-D4": 31.0, "LC-ωPBE-D3(BJ)": 73.2, "ωB97M-V in C-PCM": 43.0}, "energy_without_thermal_terms_by_ωB97M-V_kJ_per_mol": -39.2, "centre": "Si2", "centre's_charge": 2.0, "centre's_neighbours": [{"atoms": "Si2–Ge5", "group": "GeH₃, which leaves", "length_ang": 3.359, "bond_order": 0.15, "charge": -0.36}, {"atoms": "Si2–O1", "group": "OH", "length_ang": 1.711, "bond_order": 0.61, "charge": -0.84, "hydrogen_bonds_accepted": 1, "angle_from_the_leaving_atom": 75}, {"atoms": "Si2–F3", "group": "F", "length_ang": 1.678, "bond_order": 0.54, "charge": -0.63, "hydrogen_bonds_accepted": 0, "angle_from_the_leaving_atom": 85}, {"atoms": "Si2–F4", "group": "F", "length_ang": 1.659, "bond_order": 0.57, "charge": -0.62, "hydrogen_bonds_accepted": 0, "angle_from_the_leaving_atom": 82}, {"atoms": "Si2–F6", "group": "F", "length_ang": 1.688, "bond_order": 0.51, "charge": -0.61, "hydrogen_bonds_accepted": 1, "angle_from_the_leaving_atom": 82}, {"atoms": "Si2–F7", "group": "F", "length_ang": 1.641, "bond_order": 0.57, "charge": -0.62, "hydrogen_bonds_accepted": 0, "angle_from_the_leaving_atom": 177}], "other_changing_bonds": [{"atoms": "O1–H18", "length_ang": 1.485, "bond_order": 0.2}, {"atoms": "O10–H18", "length_ang": 1.04, "bond_order": 0.62}]}, "intermediate 4", "saddle 5", "the products' complex"], "barrier_at_25_C_kJ_per_mol": {"ωB97M-V": 50.5, "PBE0-D3(BJ)": 50.3, "r²SCAN-D4": 44.6, "LC-ωPBE-D3(BJ)": 73.2, "ωB97M-V in C-PCM": 56.7}}, "net_reaction": {"about": "That bond's reaction with the neutral reagent, between separate molecules in the continuum with no explicit water, each at 1 mol/L but for water, which is pure. Against eight measured equilibria, ωB97M-V's net reactions are 28 kJ/mol (109%) too favourable for the four in which HF replaces a borate's OH, and 6 (47%) off on average for the rest. Against the NBS tables (Wagman et al., J. Phys. Chem. Ref. Data 11, Suppl. 2, 1982), ωB97M-V in SMD hydrates a lone HF 14 kJ/mol (43%) too weakly, and a water 4 kJ/mol (16%) too strongly, which by itself makes the side with HF too high.", "smiles": "F + O[Si](F)(F)[GeH3] >> O[Si](F)(F)F + [GeH4]", "free_energy_at_25_C_kJ_per_mol": {"ωB97M-V": -127.9, "PBE0-D3(BJ)": -114.1, "r²SCAN-D4": -132.4, "LC-ωPBE-D3(BJ)": -117.6, "CCSD(T)": -130.4, "ωB97M-V in C-PCM": -132.1}, "energy_without_thermal_terms_by_ωB97M-V_kJ_per_mol": -120.4}, "other_saddles_or_held_points": {"about": "These are the structures' own B3LYP-D4 energies, with no thermal terms, above the separate reactants. None is on the paths above.", "list": [{"between": ["intermediate 1", "an adduct"], "is_a_saddle": true, "energy_kJ_per_mol": -19.9, "changing_bonds_ang": ["Si–F 2.30", "F–H 1.13", "O–H 1.22"]}, {"between": ["intermediate 4", "an adduct"], "is_a_saddle": true, "energy_kJ_per_mol": -5.0, "changing_bonds_ang": ["Si–Ge 3.40"]}]}, "starts_in_the_search": 8139, "series": ["Si–GeH₃, with OH or F on the centre, in which what changes is the number of F groups on the centre", "Si(OH)F₂–GeH₃ with each etchant"], "structures_ang": {"the separate cluster": ["O -0.766 1.639 -0.743", "Si 0.452 0.703 -0.219", "F 1.569 0.578 -1.382", "F 1.257 1.480 0.949", "Ge -0.346 -1.411 0.504", "H -0.629 2.544 -1.069", "H 0.843 -2.242 1.009", "H -1.022 -2.110 -0.685", "H -1.358 -1.182 1.636"], "saddle 1": ["O 0.143 -1.515 1.219", "Si -1.366 -0.920 1.289", "F -1.928 -1.866 2.526", "F -2.353 -1.522 0.143", "Ge -1.878 1.248 2.110", "F -0.789 0.398 -0.457", "F -0.734 -0.524 -2.598", "O 1.348 1.979 -0.218", "O 1.807 -1.550 -2.720", "O 2.281 -0.663 -0.133", "H 0.873 -1.141 0.649", "H -0.613 2.128 2.122", "H -2.934 1.931 1.220", "H -2.432 1.188 3.550", "H -0.774 -0.122 -1.651", "H 1.324 2.385 0.662", "H 0.491 1.496 -0.289", "H 2.314 -1.077 -3.397", "H 0.895 -1.195 -2.791", "H 2.188 -0.967 -1.067", "H 2.136 0.309 -0.170"], "intermediate 1": ["O -1.108 1.503 0.142", "Si -1.734 0.076 0.760", "F -1.620 0.718 2.346", "F -3.376 0.027 0.899", "Ge -0.386 -1.780 1.450", "F -1.903 -0.617 -0.844", "F -0.344 1.830 -2.591", "O 2.373 -0.347 -0.672", "O 1.562 1.821 0.794", "O 0.329 -0.471 -2.408", "H -1.020 1.570 -0.827", "H -1.152 -2.681 2.452", "H 0.083 -2.704 0.301", "H 0.887 -1.312 2.195", "H -0.438 -0.787 -1.885", "H 2.121 0.412 -0.086", "H 2.382 -1.120 -0.087", "H 0.588 1.778 0.643", "H 1.673 1.712 1.750", "H -0.015 0.852 -2.563", "H 1.100 -0.483 -1.770"], "saddle 2": ["O 0.869 -0.274 -1.212", "Si -0.106 1.062 -1.741", "F -1.344 2.156 -2.159", "F -0.371 0.277 -3.217", "Ge -0.118 1.982 0.518", "F -1.831 -0.135 -1.122", "F 1.130 2.037 -2.334", "O -0.200 -1.474 2.314", "O -1.552 -2.079 0.169", "O 2.127 -0.980 1.039", "H 0.698 -1.276 1.931", "H 1.261 1.975 1.248", "H -1.075 1.305 1.544", "H -0.542 3.483 0.570", "H -1.665 -1.064 -0.514", "H -1.022 -2.731 -0.319", "H -0.544 -0.607 2.586", "H -1.029 -1.863 1.015", "H 1.043 -0.927 -1.906", "H 2.572 -0.197 1.395", "H 1.699 -0.669 0.194"], "intermediate 2": ["O -0.261 -1.345 -0.400", "Si -0.677 -0.606 1.357", "F -1.023 -0.042 2.919", "F 1.013 -0.728 1.681", "Ge -0.450 1.683 0.506", "F -2.336 -0.591 0.876", "F -0.866 -2.210 1.851", "O -2.587 -1.259 -1.770", "O 1.738 -0.233 -1.738", "O 3.236 0.265 0.495", "H -1.043 -1.349 -1.016", "H -0.619 1.858 -1.037", "H 0.896 2.415 0.803", "H -1.521 2.659 1.089", "H 2.363 0.025 -1.014", "H -2.639 -0.520 -2.395", "H -2.917 -0.898 -0.925", "H 0.496 -0.913 -0.903", "H 2.466 -0.029 1.028", "H 3.323 1.211 0.686", "H 1.406 0.607 -2.092"], "saddle 3": ["O 0.583 -0.091 -1.379", "Si 2.240 0.442 -1.216", "F 3.480 1.018 -0.302", "F 2.860 0.290 -2.708", "Ge 0.695 0.442 2.162", "F 1.657 1.988 -1.381", "F 2.573 -1.093 -0.681", "O -2.533 -0.398 0.433", "O -0.436 -2.095 -0.199", "O -1.521 1.338 -1.426", "H -0.206 0.572 -1.428", "H 0.659 -1.174 2.191", "H 0.911 0.542 3.755", "H -0.915 0.552 2.312", "H -1.307 -1.673 -0.010", "H -1.415 2.212 -1.020", "H -3.455 -0.564 0.687", "H 0.012 -2.076 0.669", "H 0.241 -0.962 -0.933", "H -2.086 -0.074 1.246", "H -2.035 0.805 -0.770"], "intermediate 3": ["O -0.931 -0.197 -0.684", "Si -1.232 -0.971 -2.161", "F -2.127 0.355 -2.643", "F -0.228 -0.790 -3.429", "Ge 0.750 2.519 2.263", "F -2.518 -1.948 -2.352", "F -0.316 -2.283 -1.618", "O -1.632 2.111 -0.035", "O 2.103 -2.514 -0.255", "O 0.398 -1.022 1.229", "H -1.258 0.784 -0.470", "H 0.612 2.849 3.822", "H 1.463 1.097 2.522", "H 2.135 3.295 2.083", "H 1.361 -2.589 -0.886", "H -0.948 2.349 0.666", "H -1.501 2.759 -0.748", "H -0.347 -0.584 0.135", "H 0.803 -0.245 1.669", "H 1.141 -1.556 0.846", "H 2.272 -3.420 0.045"], "saddle 4": ["O -0.246 -1.147 0.117", "Si 0.437 -2.478 0.901", "F 1.056 -2.340 2.401", "F 1.937 -2.053 0.243", "Ge -1.918 2.838 -0.338", "F -1.064 -2.870 1.529", "F 0.537 -3.932 0.174", "O -2.648 -0.359 0.347", "O 0.851 0.570 -1.201", "O 3.205 0.418 0.058", "H -1.245 -0.897 0.227", "H -1.679 3.999 0.736", "H -2.469 3.819 -1.474", "H -0.400 2.902 -0.884", "H 0.370 1.416 -1.052", "H -3.219 -0.710 -0.355", "H -2.551 0.619 0.139", "H 0.286 -0.357 -0.504", "H 4.007 0.399 -0.486", "H 2.991 -0.520 0.232", "H 1.763 0.680 -0.810"], "intermediate 4": ["O 1.426 0.024 0.157", "Si 1.780 0.348 1.747", "F 1.475 2.007 1.467", "F 2.098 -1.275 2.084", "Ge -2.327 -1.101 -1.656", "F 3.294 0.744 2.220", "F 0.611 0.358 2.891", "O 1.077 -2.466 -0.783", "O -0.831 3.072 0.456", "O -0.242 1.284 -1.327", "H 0.472 0.804 -0.765", "H -3.111 -1.532 -2.971", "H -1.608 -2.517 -1.439", "H -3.517 -1.383 -0.639", "H -1.613 2.861 0.990", "H 0.125 -2.480 -1.010", "H 1.185 -3.178 -0.133", "H -0.063 2.794 1.001", "H 1.375 -0.932 -0.116", "H -1.003 0.560 -1.471", "H -0.604 2.006 -0.705"], "saddle 5": ["O 1.465 0.085 0.153", "Si 1.557 0.271 1.799", "F 1.252 1.945 1.619", "F 1.861 -1.371 2.053", "Ge -2.217 -1.222 -1.464", "F 2.970 0.645 2.531", "F 0.222 0.165 2.740", "O 1.349 -2.340 -1.024", "O -1.088 2.921 0.579", "O -0.347 1.255 -1.322", "H 0.416 0.849 -0.794", "H -3.171 -1.584 -2.672", "H -1.406 -2.593 -1.432", "H -3.212 -1.554 -0.280", "H -0.272 2.717 1.084", "H 0.389 -2.450 -1.172", "H 1.600 -3.098 -0.473", "H -1.031 3.867 0.371", "H 1.498 -0.843 -0.198", "H -1.096 0.393 -1.403", "H -0.739 1.940 -0.693"], "the products' complex": ["O -1.065 0.634 1.120", "Si -1.049 -0.474 2.349", "F -1.715 -0.129 3.809", "F -2.541 -1.077 1.825", "Ge 1.389 -1.736 -1.067", "F 0.453 0.078 2.924", "F -0.409 -1.978 2.190", "O 1.001 2.269 0.439", "O 0.390 1.765 -2.202", "O -1.827 0.304 -1.458", "H -1.623 0.361 -0.490", "H 1.631 -1.116 -2.456", "H 2.301 -2.966 -0.898", "H -0.080 -2.172 -0.952", "H 1.032 1.137 -2.567", "H 1.865 1.879 0.639", "H 0.872 2.119 -0.531", "H 1.717 -0.702 0.019", "H -0.266 1.209 1.011", "H -1.663 -0.624 -1.687", "H -0.415 1.217 -2.019"], "saddle 6": ["O 1.506 -0.389 0.139", "Si 1.368 -0.108 1.821", "F 2.788 0.786 1.777", "F 0.938 0.693 3.208", "Ge -0.051 2.574 0.382", "F -0.212 -0.692 1.724", "F 2.013 -1.469 2.473", "O -1.620 0.557 -2.348", "O -1.505 -2.637 0.301", "O -0.145 -1.372 -1.496", "H 2.302 -0.011 -0.263", "H -0.503 4.116 0.480", "H -1.478 2.118 -0.231", "H 0.620 2.752 -1.067", "H -1.208 -3.544 0.475", "H -1.248 0.983 -3.137", "H -1.555 1.238 -1.638", "H 0.547 -0.945 -0.849", "H -0.729 -0.612 -1.862", "H -0.731 -1.949 -0.895", "H -1.099 -2.089 1.004"]}, "run_times": ["search by a learned potential (OrbMol-v2) plus a model of solvation, 2 runs (12 to 21 atoms): 333 to 1,478 s each on 16 vCPUs (AMD EPYC).", "convergence of saddles, with the descents to their ends, by B3LYP-D4 in C-PCM water, in PySCF, 9 runs (21 atoms): 362 to 978 s each on 8 vCPUs (AMD EPYC, Intel Xeon).", "relaxation of the lowest candidates by B3LYP-D4 in C-PCM water, in PySCF, 6 runs (21 atoms): 326 to 451 s each on 8 vCPUs (AMD EPYC, Intel Xeon).", "vibrations by B3LYP-D4 in C-PCM water, in PySCF, 12 runs (21 atoms): 376 to 884 s each on 16 vCPUs (AMD EPYC, Intel Xeon).", "def2-TZVPD single points in PySCF, in four functionals in SMD water, and in ωB97M-V also in C-PCM and a vacuum, 21 runs (2 to 21 atoms): 11 to 767 s each on 4 vCPUs (AMD EPYC, Intel Xeon).", "search by a learned potential (OrbMol-v2) plus a model of solvation, 4 runs (2 to 9 atoms): 11 to 170 s each on 4 vCPUs (AMD EPYC).", "relaxation of the lowest candidates by B3LYP-D4 in C-PCM water, in PySCF, 5 runs (2 to 12 atoms): 12 to 116 s each on 4 vCPUs (AMD EPYC, Intel Xeon).", "vibrations by B3LYP-D4 in C-PCM water, in PySCF, 5 runs (2 to 12 atoms): 7 to 189 s each on 4 vCPUs (AMD EPYC)."]}